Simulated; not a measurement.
{"formula": "EuCO3", "space_group": "Pnma", "property": "magnetic ground state among collinear orders", "method": {"name": "r²SCAN", "program": "dft", "known_error": "On compounds whose moments are Eu's in our tests, it told rightly whether a magnet has a net moment or is an antiferromagnet in 40 of 65, gave a net moment to 25 of the 51 antiferromagnets, and gave moments to all 6 that have no magnetic order. Its competing phases and elements may have used one too. Put on one zero, their energies agreed within 0.13 meV per atom in nine of ten, but about one magnetic run in fifty ended in another state."}, "notes": ["The moments are spins alone, and a site's is that within a sphere whose radius is about 0.4 of its atom's shortest bond.", "r²SCAN can make the volume of a compound of divalent Eu 5% too small.", "Going by its formulas, the lowest mixture of competing phases holds more trivalent Eu than the crystal does. r²SCAN binds that ion too weakly, and so puts the crystal too low against that mixture, by up to about 120 meV per atom.", "r²SCAN puts europium's filled 4f states too high, so the real gap may be much wider than r²SCAN's."], "caution": "Some of these results are doubtful; see the notes after them.", "structure": {"cell": {"a": 5.95, "b": 5.102, "c": 8.443}, "sites": [["Eu", "4c", 0.2448, 0.25, 0.0842], ["C", "4c", 0.0863, 0.25, 0.7426], ["O", "4c", 0.0955, 0.25, 0.5903], ["O", "8d", 0.0872, 0.0314, 0.8192]], "relaxed_in": "r²SCAN", "starting_structure": "a calculated one from the Materials Project"}, "values": {"magnetic_order": "ferromagnetic", "kind_of_order_is_decided_in_this_method": true, "net_moment_μB_per_formula_unit": 7.0, "magnetisation_T": 1.27, "site_moments_μB": {"Eu": 6.79}, "list_of_orders": [{"order": "parallel spins", "energy_meV_per_magnetic_atom": 0}, {"order": "spins opposed in half of the Eu–Eu pairs at 4.09 Å, half at 4.13 Å, none at 4.93 Å, none at 5.10 Å and half at 6.38 Å", "energy_meV_per_magnetic_atom": 1.8}, {"order": "spins opposed in none of the Eu–Eu pairs at 4.09 Å, half at 4.13 Å, half at 4.93 Å, all at 5.10 Å and none at 6.38 Å", "energy_meV_per_magnetic_atom": 1.9}, {"order": "spins opposed in none of the Eu–Eu pairs at 4.09 Å, half at 4.13 Å, half at 4.93 Å, all at 5.10 Å and all at 6.38 Å", "energy_meV_per_magnetic_atom": 2.0}, {"order": "spins opposed in all of the Eu–Eu pairs at 4.09 Å, all at 4.13 Å, none at 4.93 Å, none at 5.10 Å and all at 6.38 Å", "energy_meV_per_magnetic_atom": 3.4}]}, "ground_state": {"method": "r²SCAN", "program": "dft", "energy_above_hull_meV_per_atom": 0}, "notes_on_the_results": {"notes": ["By their coarse meshes of k-points, the list's energies can be several meV off.", "Learned potentials relaxed some other structures of this formula and put them higher, and DFT didn't calculate them, so one may still be lower.", "This is the lowest state found from 14 collinear starts. The list's distances and energies, per Eu, are from rougher runs with fewer k-points, on the structure relaxed from parallel spins. With the full k-points, and relaxed only where that promised a gain, the best other state lies 1.8 meV per Eu higher. The list leaves out further states, from +2.2 up."]}}